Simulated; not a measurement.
{"formula": "InAs", "space_group": "F-43m", "property": "the phonon spectrum, its stability, and the vibrational entropy and zero-point energy", "method": {"name": "harmonic phonons, starting from the crystal as relaxed in r²SCAN+rVV10", "program": "dft", "settings": {"functional": "r2SCAN"}, "run_in": "r²SCAN+rVV10", "by_quantity": ["standard entropy: r²SCAN+rVV10, harmonic, at 298 K", "heat capacity: r²SCAN+rVV10, harmonic, at constant volume, at 298 K", "highest phonon at Γ without LO–TO splitting: r²SCAN+rVV10, harmonic"], "in_general": "Force constants come from frozen waves, after relaxing the crystal again if the functional is another, and the LO–TO splitting from Born charges. Anharmonicity is left out, so a structure that heat keeps stable can have imaginary modes. Soft modes depend strongly on the cell, and therefore on the functional. Nine in ten simple crystals' entropies lie within 6% of measured ones (76 tests; CRC Handbook; Robie and Hemingway, 1995). The DFT code gives the forces and Born charges. Our own scripts find the force constants and frequencies at the calculated wavevectors. phonopy interpolates between them, and the scripts sum over its modes."}, "notes": ["Dispersion: every mode's frequency in cm⁻¹ along three lines from Γ, in the reciprocal axes of the conventional cell, up to the wave that doubles the primitive cell. A point with * is interpolated."], "caution": "Some of these results are doubtful; see the notes after them.", "values": {"has_no_imaginary_phonon_by_r²SCAN+rVV10": true, "lowest_optical_phonon_at_Γ_(negative_if_imaginary)_by_r²SCAN+rVV10_in_cm⁻¹": 213, "highest_phonon_at_Γ_without_the_LO_shift_by_r²SCAN+rVV10_in_cm⁻¹": 213, "lowest_phonon_among_the_waves_that_double_the_cell_(negative_if_imaginary)_by_r²SCAN+rVV10_in_cm⁻¹": 42, "most_imaginary_phonon_(negative_or_0_if_there_is_none)_by_r²SCAN+rVV10_in_cm⁻¹": 0, "top_of_the_phonon_spectrum_by_r²SCAN+rVV10_in_cm⁻¹": 229, "mean_phonon_frequency_by_r²SCAN+rVV10_in_cm⁻¹": 147, "ratio_of_the_lowest_phonon_gap's_upper_edge_to_its_lower_(1_if_there_is_no_gap)_by_r²SCAN+rVV10": 1.08, "zero-point_energy_by_r²SCAN+rVV10_in_meV_per_atom": 27.3, "vibrational_entropy_at_298_K_by_r²SCAN+rVV10_in_J/(K·mol_of_atoms)": 38.4, "harmonic_heat_capacity_at_298_K_by_r²SCAN+rVV10_in_J/(K·mol_of_atoms)": 23.7}, "structure": {"cell": {"a": 6.083}, "sites": [["In", "4a", 0, 0, 0], ["As", "4c", 0.25, 0.25, 0.25]], "relaxed_in": "r²SCAN+rVV10", "starting_structure": "a measured one from the Crystallography Open Database"}, "notes_on_the_results": {"notes": ["Harmonic phonons with r²SCAN+rVV10, by frozen waves at 6 distinct wavevectors, interpolated by phonopy from a superlattice that is at least 12 Å across. With so small a gap the electrons are smeared by 0.15 eV, as a metal's are, which can put some of them across it. The band gap in r²SCAN+rVV10 is too small for Born charges, so the LO–TO splitting is left out near Γ, and the top of each band of modes may be too low.", "Stability: no mode is imaginary at the wavevectors that were calculated, and the interpolation finds none between them, though it can miss a weak instability to a uniform strain.", "At Γ the optical modes are at 213 (×3) cm⁻¹. The whole spectrum's top is 229 cm⁻¹.", "On the zone's boundary, where a wave doubles the cell, the lowest mode at each point is 42 cm⁻¹ at L and 51 cm⁻¹ at X. The softest has 64% of its kinetic energy on In and 36% on As, and moves the atoms mostly across the wavevector.", "Branches, with each element's share of their kinetic energy: 3 from 0 to 170 cm⁻¹ (72% In, 28% As); 3 from 184 to 229 cm⁻¹ (72% As, 28% In). The gap between them is 14 cm⁻¹ wide, and the frequency of its upper edge is 1.08 times that of its lower edge.", "The mean frequency is 147 cm⁻¹. By element it is 121 for In and 173 for As. At 298 K the root-mean-square displacement along one axis is 0.110 Å for In and 0.101 Å for As.", "The zero-point energy is 27.3 meV per atom, and the vibrational free energy, with it, is −38 meV per atom at 298 K, −187 at 600 K and −445 at 1000 K. At 298 K the entropy is 38.4 and the heat capacity at constant volume 23.7 J/(K·mol of atoms), which is 95% of 3R. These leave out anharmonicity and thermal expansion.", "Along (ζ, 0, 0), ζ = 0: 0 (×3), 213 (×3); ζ = 1/4*: 30 (×2), 55, 213 (×2), 220; ζ = 1/2: 48 (×2), 103, 212 (×2), 228; ζ = 3/4*: 52 (×2), 143, 214 (×2), 218; ζ = 1: 51 (×2), 170, 199, 215 (×2).", "Along (ζ, ζ, 0), ζ = 0: as above; ζ = 1/4*: 37, 45, 74, 213, 216, 220; ζ = 1/2: 50, 72, 125, 201, 212, 228; ζ = 3/4*: 55, 72, 155, 188, 213, 227; ζ = 1: 51 (×2), 170, 199, 215 (×2).", "Along (ζ, ζ, ζ), ζ = 0: as above; ζ = 1/8*: 26 (×2), 49, 214 (×2), 216; ζ = 1/4*: 40 (×2), 95, 215 (×2), 218; ζ = 3/8*: 43 (×2), 134, 214, 215 (×2); ζ = 1/2: 42 (×2), 152, 208, 214 (×2)."], "on_the_method": {"caveats": ["The band gap in r²SCAN+rVV10 is too small for Born charges, so the LO–TO splitting is left out near Γ, and the top of each band of modes may be too low."]}}, "run_times": {"this_calculation": ["r²SCAN+rVV10 single point (2 atoms, 16×16×16 k-mesh): 35 s on 4 vCPUs (Intel Xeon).", "r²SCAN+rVV10 single point, 9 runs: from 24 s (2 atoms, 16×16×16 k-mesh) to 2.9 min (8 atoms, 1,024 k-points) on 16 vCPUs (Intel Xeon), summing to 12 min.", "phonopy, phonon spectrum and thermal properties from given force constants (2 atoms): 2 s on 4 vCPUs (AMD EPYC).", "phonopy, phonon dispersion from given force constants (2 atoms): 2 s on 4 vCPUs (AMD EPYC).", "Together these used 3.3 vCPU-hours."]}}